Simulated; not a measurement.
{"formula": "Mn2Mo3O8", "space_group": "P6_3mc", "property": "magnetocrystalline anisotropy and orbital moments", "method": {"name": "r²SCAN with spin–orbit coupling, in the projected form, by second variation", "program": "dft", "known_error": "On insulators with first-row d³ or high-spin d⁵ ions in our tests, it missed the measured anisotropy by up to 0.35 meV per magnetic atom. On eight of those in the DFT code, second variation missed by up to 0.13 meV, which was half of that crystal's measured value, and gave the wrong sign for one with a tiny anisotropy. r²SCAN has no unique form for spins that can tilt. On 60 random magnets with small cells, in the DFT code but with older PAW data and coarser k-meshes, the spin–orbit part in its multicollinear form, which we trust less, differed from the projected form's by a median of 21%, and had the other sign for 6. In the projected form, second variation came within 10% of self-consistent runs for 56 of the 58 of those that had both."}, "notes": ["These values belong to the calculated collinear order, which may well not be the real one, and another order would have others.", "The anisotropy is for 0 K, and includes the dipolar energy.", "The remaining notes are on the crystal's structure and ground state.", "In our tests on oxides, the gap in r²SCAN with a U missed measured ones by 0.5 eV on average, and was about as often too wide as too narrow.", "r²SCAN+U can choose the wrong magnetic order, or give one to a crystal that really has none.", "A U works against bonds between atoms of Mo or W, and favours moments in their place: in our tests with r²SCAN, it removed the pairs of MoO₂'s measured structure, and took the real La₂Mo₂O₇ from 9 to 67 meV per atom above the hull. This crystal has such bonds, so its energy above the hull is probably too high."], "caution": "Some of these results are doubtful; see the notes after them.", "values": {"anisotropy_constant_MJ_per_m3": 0.14, "anisotropy_energy_meV_per_magnetic_atom": 0.066, "easy_axis": "c", "direction_is_clear_of_the_known_error": false}, "structure": {"cell": {"a": 5.799, "c": 10.303}, "sites": [["Mn", "2b", "1/3", "2/3", 0], ["Mn", "2b", "1/3", "2/3", 0.4381], ["Mo", "6c", 0.1453, 0.8547, 0.7021], ["O", "2a", 0, 0, 0.0637], ["O", "2b", "1/3", "2/3", 0.8031], ["O", "6c", 0.1644, 0.8356, 0.3159], ["O", "6c", 0.4876, 0.5124, 0.5929]], "relaxed_in": "r²SCAN+U (U = 1.7 eV on Mn and 2.7 eV on Mo)", "starting_structure": "a measured one from the Crystallography Open Database"}, "measured": ["The measured direction of the moments of its Mn atoms is along c, on a single crystal (quoted by Szaller et al., arXiv:2009.11683, 2020).", "A measured direction is that of the real order, which may not be the calculated one, and can change with temperature."], "ground_state": {"method": "r²SCAN+U", "program": "dft", "energy_above_hull_meV_per_atom": 72, "magnetic_order": "antiferromagnetic"}, "notes_on_the_results": {"notes": ["In the calculated order, spins are opposed in all of the Mn1–Mn2 pairs at 3.41 Å and in none at 4.51 Å. An element's sites are numbered as they come in the structure. The real crystal's pattern can be another.", "Spin–orbit coupling is added to the collinear state by second variation. In r²SCAN the spin moments within atomic spheres are Mn1 ±3.97, Mn2 ±4.12, Mo ±0.03 μB. This calculation leaves out the U, so its moments and gap differ from the ground state's. Without spin–orbit coupling, and on a rough k-mesh, the gap is about 1.4 eV.", "The easy axis comes out as c. Spins at right angles to it, along a, cost 0.066 meV per magnetic atom more, so K = 0.140 MJ/m³, to within about 0.002 from the k-points and their smearing. In our tests on insulators semilocal functionals have missed by as much as this K, so which direction is easiest is in some doubt.", "In meV per magnetic atom, the energy along a less that along c is made of +0.013 from spin–orbit coupling in second variation and +0.053 from the dipolar fields between the atoms (without a sample's shape). Half the change in each element's spin–orbit energy is Mn −0.002, Mo +0.020, O −0.004. That splits what two elements cause together equally between them, and would add up to the first part if second order were exact.", "Orbital moments projected on orthogonalised (Löwdin) atomic orbitals are all under 0.002 μB.", "The dipolar part is summed over the spin density of the run without spin–orbit coupling. It leaves out each atom's field on itself, taking an atom to be all the points that lie nearest to it. With touching spheres as the atoms, it would be +0.042 meV per magnetic atom, in place of +0.053.", "In its projected form, r²SCAN sees the spin density only along the direction that is being tested, so a tilt of the spins away from that direction has no exchange field.", "The finest k-mesh has 384 points, with a smearing of 0.05 eV. The directions are compared by their free energies at that smearing. The PAW data and the cutoff, of 594 eV, are the defaults of the DFT code.", "The remaining notes are on the crystal's structure and ground state.", "Started from a learned potential's guess instead, DFT relaxes the crystal into another form, with space group P6_3mc and 12.45 Å³ per atom, which is 16 meV per atom lower, and which the energy above the hull doesn't count."]}, "run_times": {"this_property": ["r²SCAN single point (26 atoms, 48 k-points, spin-polarised): 28 s on 4 vCPUs (Intel Xeon).", "NumPy and SciPy, dipolar sum over the spin density: 28 s on 4 vCPUs (Intel Xeon).", "r²SCAN single point with force-theorem magnetic anisotropy, continued from the converged state (26 atoms, 48 k-points, 384-point k-mesh for the non-self-consistent bands, spin-polarised): 5.0 min on 4 vCPUs (Intel Xeon).", "Together these used 24 vCPU-minutes."]}}